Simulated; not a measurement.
{"formula": "MgNi2O4", "space_group": "I4_1/amd", "property": "electronic permittivity and Born charges", "method": {"name": "HSE06 perturbation theory, with the ions held, on the structure from r²SCAN+U (U = 2.4 eV on Ni), in its magnetic order", "program": "dft", "known_error": "In our tests of HSE06 on 15 magnetic insulators, beside four in which it gave no value or didn't finish, the electronic permittivity was typically 6% from the measured one, and no crystal's mean error was much over 10%, except in two compounds of Eu, whose values were 20 and 51% too high."}, "notes": ["The indices and the reflectance, at normal incidence, hold well below the gap and above the vibrations, and the polarisability is by Clausius and Mossotti's relation. A single permittivity is a mean over directions, and the single index and the reflectance follow from the mean electronic permittivity. The principal indices are listed lowest first, and the birefringence is their spread.", "Tensors have x along a and y in the plane of a and b, and a Born tensor is that of the atom at its site's listed position, with a row for each direction of the field.", "The structure's stability wasn't tested in HSE06.", "The remaining notes are on the crystal's structure and ground state.", "In our tests on oxides, the gap in r²SCAN with a U missed measured ones by 0.5 eV on average, and was about as often too wide as too narrow.", "r²SCAN+U can choose the wrong magnetic order, or give one to a crystal that really has none."], "caution": "Some of these results are doubtful; see the notes after them.", "structure": {"origin_choice": 2, "cell": {"a": 5.611, "c": 8.863}, "sites": [["Mg", "4a", 0, 0.75, 0.125], ["Ni", "8d", 0, 0, 0.5], ["O", "16h", 0, 0.0248, 0.2615]], "relaxed_in": "r²SCAN+U (U = 2.4 eV on Ni)", "starting_structure": "a calculated one from the Materials Project"}, "values": {"electronic_permittivity": 5.33, "refractive_index": 2.31, "principal_refractive_indices": [2.13, 2.394, 2.394], "birefringence": 0.264, "reflectance_below_the_gap": 0.157, "electronic_polarisability_Å3_per_formula_unit": 9.84, "electronic_permittivity_tensor": [[5.73, 0, 0], [0, 5.73, 0], [0, 0, 4.54]], "born_charges_e": [{"site": "Mg", "mean": 2.25, "tensor": [[2.39, 0, 0], [0, 2.39, 0], [0, 0, 1.98]]}, {"site": "Ni", "mean": 2.52, "tensor": [[1.39, 0, 0], [0, 3.86, -0.98], [0, -0.56, 2.32]]}, {"site": "O", "mean": -1.82, "tensor": [[-2.26, 0, 0], [0, -1.56, 0.07], [0, 0.19, -1.65]]}]}, "ground_state": {"method": "r²SCAN+U", "program": "dft", "energy_above_hull_meV_per_atom": 37, "magnetic_order": "ferromagnetic"}, "notes_on_the_results": {"notes": ["Where the gap without exact exchange is narrow or closed, as it is here, HSE06's electronic permittivity can be far off.", "The remaining notes are on the crystal's structure and ground state.", "Another structure of this formula, one from our own calculations in space group Imma, lies 34 meV per atom below the crystal.", "The gap depends on the magnetic order: on the k-points of the final runs in r²SCAN+U, an order with opposed spins at +3.9 meV per Ni has a gap about 0.4 eV wider than the given order's."]}, "run_times": {"this_property": ["HSE06 single point (14 atoms, 75 k-points, spin-polarised): 84 s on 16 vCPUs (AMD EPYC).", "HSE06 DFPT permittivity and Born charges with their ground state (14 atoms, 75 k-points, further k-points of its own for the field's response, spin-polarised): 2.8 min on 32 vCPUs (AMD EPYC).", "Together these used 1.9 vCPU-hours."]}}